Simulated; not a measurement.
{"formula": "RhF3", "space_group": "Cmc2_1", "property": "effective masses", "method": {"name": "r²SCAN without spin–orbit coupling or phonons, as the bare bands' conductivity masses, averaged over each edge's carriers at 300 K", "program": "The DFT code and BoltzTraP2 26.3.1"}, "notes": ["A carrier's mass is the harmonic mean over directions.", "The distance to the next band is the least at one k-point, among the states within 0.1 eV of the edge.", "Coordinates of k are in the reciprocal axes of the conventional cell."], "caution": "Some of these results are doubtful; see the notes after them.", "values": {"electron_mass_mₑ": 2.0, "electron_masses_by_direction_mₑ": {"along a": 1.1, "along c": 3.4, "along b": 3.5}, "electron_density_of_states_mass_mₑ": 3.0, "effective_density_of_conduction_states_at_300_K_per_cm3": 1.3e+20, "conduction_bottom_at": "Γ", "distance_to_the_next_conduction_band_eV": 0.0, "hole_mass_mₑ": 4.7, "hole_masses_by_direction_mₑ": {"along a": 2.4, "along c": 7.4, "along b": 12}, "hole_density_of_states_mass_mₑ": 7.1, "effective_density_of_valence_states_at_300_K_per_cm3": 4.8e+20, "valence_top_at": "zone-boundary point k = (0, 1, 0)", "distance_to_the_next_valence_band_eV": 0.0}, "structure": {"cell": {"a": 7.596, "b": 10.523, "c": 5.308}, "sites": [["Rh", "8b", 0.245, 0.1247, 0], ["F", "4a", 0, 0.1569, 0.0909], ["F", "4a", 0, 0.4087, 0.4251], ["F", "8b", 0.2076, 0.0412, 0.6706], ["F", "8b", 0.2171, 0.2916, 0.8285]], "relaxed_in": "r²SCAN", "starting_structure": "a guess, made by putting other elements into another crystal's structure, and relaxing or resizing it with learned potentials"}, "ground_state": {"method": "r²SCAN", "program": "dft", "energy_above_hull_meV_per_atom": 91, "magnetic_order": "none"}, "notes_on_the_results": {"notes": ["The gap of these bands, 0.96 eV, is well under HSE06's with spin–orbit coupling, 2.64, but HSE06 can overstate the gaps of such compounds, so either may be the nearer.", "The remaining notes are on the crystal's structure and ground state.", "The crystal lies 91 meV per atom above another structure of this formula, a measured one (COD 2310599) in space group R-3c.", "In our tests on compounds of Rh, Ir, Pd, Pt or Au with oxygen or a halogen, so narrow a gap in r²SCAN was typically 45 to 65% narrower than HSE06's, which may itself be too wide."], "on_the_method": {"known_error": "We have no test on bands as narrow as its holes', whose masses depend strongly on the functional, and whose real carriers often hop as small polarons."}}, "run_times": {"this_property": ["r²SCAN single point with band energies (16 atoms, 96 k-points, bands at 48 k-points): 34 s on 4 vCPUs (Intel Xeon).", "r²SCAN single point with band energies, 4 runs (16 atoms, 96 k-points): from 26 s (bands at 287 k-points) to 52 s (bands at 320 k-points) on 16 vCPUs (Intel Xeon), summing to 2.6 min.", "BoltzTraP2, band interpolation and Boltzmann transport (16 atoms, 8 bands, 550 irreducible k-points): 6 s on 4 vCPUs (AMD EPYC).", "Together these used 44 vCPU-minutes."]}}